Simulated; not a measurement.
{"property": "XPS core-level shifts at a defect", "host": "wurtzite GaN", "formula": "GaN", "space_group": "P6_3mc", "defect": "Li on a site of Ga next to an interstitial H", "symbol": "Li_Ga–H_i(-1)", "charge": -1, "series": ["Core-level shifts of Li in wurtzite GaN", "Core-level shifts of the host's atoms around a guest on a site of Ga next to an interstitial H in wurtzite GaN"], "method": "Every value is calculated by DFT, and not measured, in the plane-wave PAW program VASP 6.6.1. The cell has 156 sites, on a lattice from r²SCAN in our DFT code, with one mean-value k-point, a cutoff of 410 eV, a finer grid for the density than usual and the PAW files Ga_d_GW, H, Li_GW and N. The start is the lowest state of this charge in an earlier search of many sites, shapes and spins, in r²SCAN and HSE06. Its relaxation is in the meta-GGA r²SCAN, as a closed shell. That state's bonds, charges and core levels are used to choose at most three atoms, within 5.5 Å of the defect. On that structure, r²SCAN, the screened hybrid HSE06 and the GGA PBEsol give each one's binding energy as the difference of two total energies (ΔSCF), without and with a whole core hole. Its electron leaves the cell, the valence electrons relax, and the atoms and the other core electrons are held. The hole has no spin, and there is no spin–orbit coupling. Such an energy holds a constant of the PAW file, so only its shift is given, from a reference in the same supercell. Our own code aligns each cell with the perfect one by its far atoms' core levels, and takes out the potential of a charged defect's images, as Kumagai and Oba's point charges (Phys. Rev. B 89, 195205) in the crystal's calculated static permittivity. Bader charges are from critic2, with the smooth valence density summed in the whole density's basins, so they can differ from all-electron ones. The warm-ups start from neutral atoms' density, which in a charged cell draws a harmless warning from VASP's mixer (BRMIX).", "definitions": "A positive shift is to a higher binding energy. It's that between two peaks of one sample, with one Fermi level, in the limit of few defects. A defect that moves the Fermi level also moves all the peaks together, which isn't counted. A charged defect's own potential is counted, with no screening by free carriers or by a nearby defect of the other sign. The initial-state part is from the Kohn–Sham core level in the ground state, and the screening part is the rest, which is negative where the electrons screen the hole better than at the reference. The final state is the one that an SCF with a closed shell reached, and there are no satellites, widths or intensities. Few atoms lie beside a dilute defect, so a shift doesn't show that its peak could be seen. A small v is a vacancy.", "lab_check": "This method missed its lab check, whose mark was a mean miss of 25%. On 36 shifts of a host's atom with one or two known bonds changed, r²SCAN's mean miss was 0.63 eV, or 56% of the measured shifts' mean size (59% in HSE06 and 52% in PBEsol). Of the 34 that were measured at 0.3 eV or more, it gave 33 the right sign and 1 almost no shift, but it gave the smaller shift of Si–H in silicon the wrong sign. All are lines of O, C, Si, Ge or As, so no metal's line was checked, and none was measured at a lone defect in a bulk crystal. They are of the same bond at a surface, at an interface or in a film, where its strain, screening and charge differ. Our shift was too large in 13 of the 14 where our defect was charged (mostly O–H), and too small in 15 of the 22 where it was neutral. On 6 shifts between two forms of a guest, mostly in heavily doped or implanted samples, r²SCAN's mean miss was 2.55 eV (89%), with every sign right. Most of that miss is from two shifts in SiO₂ between forms of opposite charge, which it made about 2.5 times too large.", "known_error": "In our tests in r²SCAN, a cell about twice as large moved 35 shifts at 16 charged defects by a mean 0.02 eV (1.5% of their mean size) and at most 0.08, and 12 shifts at 6 neutral ones by a mean 0.04 eV (6%) and at most 0.15, at a deep defect in silicon. A cutoff of 600 eV with harder PAW files for the light elements moved 20 shifts by a mean 0.01 eV (0.7%). Like atoms' core levels in the perfect cells differ by up to 0.04 eV, and mostly by under 0.01, so a shift of under 0.1 eV means little. Searching 61 defects again, with three times the random moves, found a lower state at 7 of their 183 stable charges (4%).", "notes": ["H has no core level."], "lines": [{"line": "Li 1s", "atom": "Li2", "which": "the defect's own Li", "neighbours_in_r²SCAN": "1 H at 1.81 Å, 3 N at 1.92 Å and 3 Ga at 2.66 Å", "Bader_charge_in_r²SCAN_e": 0.82, "against": "the line of Li_Ga(-2) in the same crystal", "shift_eV": {"r²SCAN": 0.99, "HSE06": 1.0, "PBEsol": 0.96}, "agreement_between_methods": "The three methods agree on the sign. They span 0.04 eV, or 4% of their mean size.", "parts_in_r²SCAN_eV": {"initial_state": 1.14, "screening": -0.15}, "alignment_and_images_included_in_r²SCAN_eV": 0.35, "reference_sites_in_r²SCAN": [{"neighbours": "4 N at 2.03 to 2.04 Å", "Bader_charge_e": 0.83}]}, {"line": "N 1s", "atom": "N3", "which": "an N that is bonded to H, and is on or near a site of its own, 1.0 Å from the nearest part of the defect", "neighbours_in_r²SCAN": "1 H at 1.01 Å and 3 Ga at 1.95 Å", "Bader_charge_in_r²SCAN_e": -1.49, "against": "the line of N in the perfect crystal", "shift_eV": {"r²SCAN": 0.52, "HSE06": 0.49, "PBEsol": 0.39}, "agreement_between_methods": "The three methods agree on the sign. They span 0.13 eV, or 28% of their mean size.", "parts_in_r²SCAN_eV": {"initial_state": 0.05, "screening": 0.47}, "alignment_and_images_included_in_r²SCAN_eV": -0.4, "reference_sites_in_r²SCAN": [{"neighbours": "4 Ga at 1.95 Å", "Bader_charge_e": -1.61}]}, {"line": "Ga 2p", "atom": "Ga12", "which": "the Ga whose bonds the defect changes most, or one of several such, which is on or near a site of its own, 2.7 Å from the nearest part of the defect", "neighbours_in_r²SCAN": "4 N at 1.91 to 1.97 Å and 1 Li at 2.66 Å", "Bader_charge_in_r²SCAN_e": 1.59, "against": "the line of Ga in the perfect crystal", "shift_eV": {"r²SCAN": -0.56, "HSE06": -0.57, "PBEsol": -0.54}, "agreement_between_methods": "The three methods agree on the sign. They span 0.03 eV, or 5% of their mean size.", "parts_in_r²SCAN_eV": {"initial_state": -0.54, "screening": -0.02}, "alignment_and_images_included_in_r²SCAN_eV": -0.38, "reference_sites_in_r²SCAN": [{"neighbours": "4 N at 1.95 Å", "Bader_charge_e": 1.61}]}], "structure_in_r²SCAN": {"shape": "One H lies between the sites, with 1 N at 1.01 Å. One Li lies 0.69 Å from a 4-fold site of Ga, with 1 H at 1.81 Å, 3 N at 1.92 Å and 3 Ga at 2.66 Å. Those two atoms are 1.81 Å apart.", "largest_force_eV_per_Å": 0.03, "triplet_above_the_closed_shell_at_this_structure_and_k_point_eV": 3.06, "nearest_and_most_shifted_atoms": {"columns": "atom, x, y and z (Å from the defect's middle), Bader charge (e), and initial-state shift (eV; Ga 2p, Li 1s and N 1s) from its own site in the perfect crystal, or for one of the defect's own atoms from its reference", "rows": ["H1 -0.004 0.002 0.905 +0.38 –", "Li2 0.004 -0.002 -0.905 +0.82 +1.14", "N3 0.000 -0.001 1.920 -1.49 +0.05", "N4 -1.663 -0.960 -0.886 -1.67 -1.40", "N5 1.670 -0.963 -0.886 -1.67 -1.40", "N6 0.003 1.922 -0.885 -1.67 -1.40", "Ga7 -1.632 -0.943 2.404 +1.62 -0.20", "Ga8 0.002 1.884 2.405 +1.62 -0.20", "Ga9 1.633 -0.944 2.402 +1.62 -0.20", "N10 0.004 0.000 -3.416 -1.63 -0.37", "Ga11 1.625 -0.935 -2.792 +1.59 -0.54", "Ga12 -1.618 -0.934 -2.793 +1.59 -0.54", "Ga13 0.004 1.871 -2.792 +1.59 -0.54", "Ga14 -1.587 -2.724 -0.229 +1.61 -0.61", "Ga15 1.570 2.736 -0.229 +1.61 -0.61", "Ga16 3.158 -0.015 -0.228 +1.61 -0.61", "Ga17 1.593 -2.727 -0.229 +1.61 -0.61", "Ga18 -1.563 2.737 -0.230 +1.61 -0.61"]}, "references": {"Li_Ga(-2)": "One Li lies on a 4-fold site of Ga, with 4 N at 2.03 to 2.04 Å."}, "primitive_cell_Å": ["3.1839 0.0000 0.0000", "-1.5920 2.7574 0.0000", "0.0000 0.0000 5.1846"], "supercell_matrix": [[3, -1, 1], [-2, -3, 2], [1, -2, -2]], "nearest_image_Å": 12.6}, "run_times": ["r²SCAN relaxation in VASP, with core levels and a triplet's single point, 2 runs (156 to 157 atoms): 1,032 to 1,352 s each on 16 vCPUs (Intel Xeon).", "r²SCAN relaxation of the perfect cell in VASP, with core levels (156 atoms): 701 s on 16 vCPUs (AMD EPYC).", "r²SCAN single point in VASP, and its Bader charges in critic2, 3 runs (156 to 157 atoms): 462 to 605 s each on 16 vCPUs (AMD EPYC, Intel Xeon).", "r²SCAN single points without a core hole and with each, in VASP, from a semilocal warm-up, 4 runs (156 to 157 atoms): 970 to 2,030 s each on 16 vCPUs (AMD EPYC).", "HSE06 single point without a core hole, in VASP, from a semilocal warm-up, 3 runs (156 to 157 atoms): 2,561 to 3,036 s each on 16 vCPUs (AMD EPYC).", "HSE06 single point with a core hole, in VASP, from a semilocal warm-up, 6 runs (156 to 157 atoms): 1,786 to 3,022 s each on 16 vCPUs (AMD EPYC, Intel Xeon).", "PBEsol single points without a core hole and with each, in VASP, from a semilocal warm-up, 4 runs (156 to 157 atoms): 486 to 1,369 s each on 16 vCPUs (AMD EPYC).", "PBEsol single point without a core hole, in VASP, from a semilocal warm-up (156 atoms): 181 s on 16 vCPUs (Intel Xeon)."]}